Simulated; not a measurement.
{"formula": "Tm5Pt3", "space_group": "P6_3/mcm", "property": "plasma frequency and Fermi velocity", "method": {"name": "r²SCAN", "program": "Our DFT code and BoltzTraP2 26.3.1", "known_error": "In our tests on 28 metals, its plasma frequencies missed the measured ones by 13% in the median and were mostly too high, most of all in the magnets Fe and FeSn, at 1.7 and 2.6 times the measured."}, "notes": ["BoltzTraP2 interpolated the bands from 832 irreducible k-points. The sums over the Fermi surface are at 300 K, without spin–orbit coupling. The plasma frequency is Drude's, unscreened. All electrons are taken to have one mean free path λ, which isn't calculated. Correlations that make electrons heavier are left out.", "The remaining notes are on the crystal's structure and ground state.", "A real form can lie above another if it is made at high pressure or temperature. DFT can also misrank two forms, as r²SCAN puts rutile above anatase, and hcp Co above bcc.", "Tm is calculated as trivalent, with its 4f electrons held in the core, so their moment and levels are left out. Its PAW file is pslibrary's, regenerated with an added f projector that was set by agreement with VASP.", "The ground state's values with spin–orbit coupling are our DFT code's without it, plus the changes that VASP finds in r²SCAN, since our DFT code can't add it with our PAW files that hold 4f electrons in the core."], "values": {"plasma_frequency_eV": 2.7, "rms_fermi_velocity_1e5_m_per_s": 2.75, "resistivity_times_mean_free_path_1e-16_ohm_m2": 19.7, "lowest_plasma_frequency_eV": 2.29, "highest_plasma_frequency_eV": 3.36, "resistivity_times_mean_free_path_along_best_axis_1e-16_ohm_m2": 13.0, "resistivity_times_mean_free_path_along_worst_axis_1e-16_ohm_m2": 26.5}, "structure": {"cell": {"a": 8.3, "c": 6.011}, "sites": [["Tm", "4d", "1/3", "2/3", 0], ["Tm", "6g", 0.2465, 0, 0.25], ["Pt", "6g", 0.6049, 0, 0.25]], "relaxed_in": "r²SCAN", "starting_structure": "a calculated one from the Materials Project"}, "ground_state": {"method": "r²SCAN", "program": "our DFT code", "energy_above_hull_meV_per_atom": 32, "magnetic_order_without_4f_moments": "none"}, "notes_on_the_results": {"notes": ["The plasma frequency is 2.29 eV in the ab plane and 3.36 along c, with a root mean square of 2.70. On their own k-mesh, these sums have 0.82 states per eV and atom at the Fermi level.", "The resistivity times λ is 26.5 × 10⁻¹⁶ Ω m² in the ab plane and 13.0 along c, with a harmonic mean of 19.7.", "The remaining notes are on the crystal's structure and ground state.", "The crystal lies 32 meV per atom above another structure of this formula, one from Alexandria in space group P4/ncc."]}, "run_times": {"this_property": ["Our DFT code, r²SCAN single point with band energies, 9 runs (16 atoms, 175 k-points): from 12 s (bands at 35 k-points) to 56 s (bands at 832 k-points) on 16 vCPUs (AMD EPYC), summing to 5.0 min.", "BoltzTraP2, band interpolation and Boltzmann transport, 5 runs (16 atoms, 9 bands): from 3 s (35 irreducible k-points) to 13 s (832 irreducible k-points) on 4 vCPUs (AMD EPYC), summing to 29 s.", "Together these used 81 vCPU-minutes."]}}